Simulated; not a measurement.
{"formula": "C8H9NO3", "space_group": "P2_1", "property": "orbital make-up of the electronic states", "method": {"name": "r²SCAN+rVV10, with Löwdin's projections of the states", "program": "our DFT code", "known_error": "In our tests on 61 crystals, our DFT code and VASP agreed within 0.05 eV on a centre and 1 point on a share nine times in ten, but another choice of orbitals often changes a share by 10 to 60% of itself, and typically moves a centre by 0.1 eV, or by 0.3 for an early metal's d and 0.7 for a metal's p."}, "notes": ["Our DFT code projects the states on free atoms' orbitals, made orthogonal by Löwdin's method, and our own script averages over energy, so counts and shares are approximate.", "A shell's centre is the mean energy of the middle 80% of its filled states, over all its element's atoms, and its marks are the means around their 10% and 90% points. Its count includes its share of the bonds, so a formally empty shell has one too.", "What a shell has below the lowest energy that is counted, as in the 2s bands of N, O and F, is left out, so its count can be short.", "Energies are from the valence-band top, and states are counted down to −12 eV. A shell may have gaps between its marks, so its centre is a mean and needn't be a level. Weight in a distant band can pull a mark far out, and the centre too.", "The shares of the highest filled and the lowest empty state are means over any states that are degenerate with them. Those within 0.3 eV can differ, since a flatter band nearby can outweigh that state.", "The rest of the states lies in shells that aren't named, such as most elements' outer s, or in no orbital, as between the atoms.", "The remaining notes are on the crystal's structure and ground state.", "In a crystal of molecules, the gap in r²SCAN+rVV10 was typically 35 to 45% narrower than by G₀W₀ in our tests."], "values": {"filled_shells": {"C 2p": {"electrons_per_atom": 2.6, "centre_eV": -5.16, "lower_mark_eV": -9.2, "upper_mark_eV": -1.3}, "H 1s": {"electrons_per_atom": 0.6, "centre_eV": -5.9, "lower_mark_eV": -9.5, "upper_mark_eV": -2.2}, "O 2p": {"electrons_per_atom": 4.7, "centre_eV": -3.92, "lower_mark_eV": -8.5, "upper_mark_eV": -1.0}, "N 2p": {"electrons_per_atom": 3.5, "centre_eV": -3.62, "lower_mark_eV": -5.0, "upper_mark_eV": -1.9}}, "shares_within_0.3_eV_of_the_valence_band_top_percent": {"C 2p": 54, "O 2p": 32, "N 2p": 8, "H 1s": 4, "the rest": 2}, "shares_within_0.3_eV_of_the_conduction_band_bottom_percent": {"C 2p": 80, "N 2p": 12, "H 1s": 4, "O 2p": 1, "the rest": 3}, "shares_of_the_highest_filled_state_percent": {"C 2p": 55, "O 2p": 33, "N 2p": 7, "H 1s": 3, "the rest": 2}, "shares_of_the_lowest_empty_state_percent": {"C 2p": 80, "N 2p": 11, "H 1s": 4, "O 2p": 1, "the rest": 3}}, "structure": {"cell": {"a": 4.731, "b": 9.934, "c": 8.197, "beta": 101.4}, "sites": [["C", "2a", 0.0079, 0, 0.056], ["C", "2a", 0.18, 0.1867, 0.6007], ["C", "2a", 0.2172, 0.4477, 0.0654], ["C", "2a", 0.2797, 0.0479, 0.5537], ["C", "2a", 0.3488, 0.9632, 0.712], ["C", "2a", 0.39, 0.2466, 0.7422], ["C", "2a", 0.4185, 0.5268, 0.1611], ["C", "2a", 0.4276, 0.6715, 0.1475], ["H", "2a", -0.0284, 0.1732, 0.6387], ["H", "2a", 0.1018, -0.0004, 0.4681], ["H", "2a", 0.1513, 0.9654, 0.764], ["H", "2a", 0.2243, 0.3393, 0.0824], ["H", "2a", 0.3002, 0.2914, 0.419], ["H", "2a", 0.231, 0.7868, 0.6307], ["H", "2a", 0.2818, 0.7191, 0.0447], ["H", "2a", 0.3907, 0.3555, 0.7535], ["H", "2a", 0.4527, 0.0633, 0.3611], ["O", "2a", 0.1223, 0.2727, 0.4605], ["O", "2a", 0.4165, 0.8283, 0.6821], ["O", "2a", 0.4743, 0.5584, 0.5192], ["N", "2a", 0.2011, 0.0407, 0.1532]], "relaxed_in": "r²SCAN+rVV10", "starting_structure": "a measured one from the Crystallography Open Database"}, "ground_state": {"method": "r²SCAN+rVV10", "program": "our DFT code", "energy_above_hull_meV_per_atom": 275, "magnetic_order": "none"}, "notes_on_the_results": {"notes": ["The remaining notes are on the crystal's structure and ground state.", "Its volume ends 6% smaller than in the measured structure from which it began. The calculation leaves out thermal and zero-point expansion."]}, "run_times": {"this_property": ["Our DFT code, r²SCAN+rVV10 single point with density of states (42 atoms, 54 k-points, 504-point k-mesh for the density of states): 2.0 min on 16 vCPUs (AMD EPYC)."]}}